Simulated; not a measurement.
{"formula": "Ti6CuGa", "space_group": "P4/mmm", "property": "a calculation that gave no result", "of": {"calculation": "the spins' linear response", "settings": {"transition": "Néel", "functional": "r2SCAN"}}, "method": {"name": "the spins' linear response, for the crystal as relaxed in r²SCAN", "program": "dft"}, "notes": ["The remaining notes are on the crystal's structure and ground state.", "r²SCAN can give a metal moments that are too large, or that the real one lacks, and can choose the wrong order."], "caution": "The crystal's structure or ground state is in some doubt; see the notes after the results.", "structure": {"cell": {"a": 3.992, "c": 7.977}, "sites": [["Ti", "1a", 0, 0, 0], ["Ti", "1b", 0, 0, 0.5], ["Ti", "4i", 0, 0.5, 0.2471], ["Cu", "1c", 0.5, 0.5, 0], ["Ga", "1d", 0.5, 0.5, 0.5]], "relaxed_in": "r²SCAN", "starting_structure": "a calculated one from the Alexandria database"}, "ground_state": {"method": "r²SCAN", "program": "dft", "energy_above_hull_meV_per_atom": 53, "magnetic_order": "antiferromagnetic"}, "notes_on_the_results": {"notes": ["The calculation in r²SCAN gave no ordering temperature. The response couldn't be completed, as happens where a moment dies on the finer mesh or the state is unstable, so there are no values.", "The remaining notes are on the crystal's structure and ground state.", "In its magnetic order, a distortion strains the crystal by up to 0.4%, which is averaged out in the structure that is given."]}, "run_times": {"this_calculation": ["r²SCAN single point (16 atoms, 72 k-points, spin-polarised, light settings): 32 s on 4 vCPUs (AMD EPYC).", "r²SCAN single point with exchange couplings, stopped by an error (16 atoms, 432 k-points, spin-polarised): 12 min on 16 vCPUs (AMD EPYC).", "Together these used 3.2 vCPU-hours."]}}